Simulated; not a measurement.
{"formula": "MgAl2O4", "space_group": "Fd-3m", "property": "a dopant's or impurity's charge states, levels and formation energy", "of": {"defect": "P on Mg's site"}, "series": ["Guests on Mg's site in MgAl2O4 (Fd-3m)", "P on Mg's site in different crystals"], "results": {"r²SCAN": {"method": {"name": "r²SCAN supercell at one k-point, searched from several starting structures in PBEsol, corrected for its size, and set against HSE06's band edges, with the energies of the states that are stable or nearly so from a larger supercell of 182 atoms", "program": "VASP 6.6.1 for the supercells and the alignment of the band edges, and our DFT code for the host's permittivities, gap in HSE06 and competing phases, with our own scripts for the search, the relaxations and the size correction", "known_error": "As it's run here, against 16 measured levels of s and p elements on a site (12 in Si or Ge), this method was 0.09 eV off on average, or 7% of the gap (34% at worst), where guessing mid-gap is 31% off. That passed our mark. It gave no value for 2 more. The tests of the method as it's run here weren't blind: the calculation, and our rules for which values count, were refined after results on those cases had been seen, though nothing was fitted to them. Formation energies were checked only for 8 interstitial 3d metals in Si, and were 0.43 eV (16%) from measured ones on average, and mostly too low.", "formation_energies": "They are VASP's, all lowered by 0.19 eV, which is our DFT code's difference from it on single points at a charge of +3, each with its own elements. That is because VASP's PAW files here are lighter. At a charge of 0 the shifted energy still lies about 0.14 eV below our DFT code's."}, "values": {"host_band_gap_in_HSE06_eV": 7.18, "stable_charges": [3, 1, 0, -1], "transition_levels": [{"charges": "+3/+1", "above_valence_band_eV": 4.45, "below_conduction_band_eV": 2.73}, {"charges": "+1/0", "above_valence_band_eV": 5.1, "below_conduction_band_eV": 2.08}, {"charges": "0/-1", "above_valence_band_eV": 5.69, "below_conduction_band_eV": 1.49}], "formation_energy_with_fermi_level_at_valence_band_top_eV": {"+3": -8.79, "+2": -3.62, "+1": 0.11, "0": 5.21, "-1": 10.9}, "formation_energy_with_fermi_level_in_mid_gap_eV": 1.99, "growth_for_these_energies": {"favours_the_defect": "most", "chemical_potentials_from_elements_at_0_K_eV": {"P": 0.0, "Mg": -2.57}, "in_equilibrium_with": ["elemental P", "solid Mg₃(PO₄)₂ from the Materials Project", "solid Al₂O₃ from the Materials Project"]}, "unpaired_electrons": {"+3": 0, "+1": 0, "0": 1, "-1": 0}}, "bader_charges": {"method": "Bader's partition of r²SCAN's density in our DFT code, on VASP's structures and spins, in units of e. They are usually much smaller than formal charges.", "by_the_cell's_charge": {"+3": {"guest": 3.87, "atom_that_it_replaces": 1.75, "nearest_neighbours": [{"element": "O", "count": 4, "mean_charge": -1.65, "in_the_perfect_crystal": -1.73}]}, "+1": {"guest": 2.27, "atom_that_it_replaces": 1.75, "nearest_neighbours": [{"element": "O", "count": 3, "mean_charge": -1.65, "in_the_perfect_crystal": -1.73}]}, "0": {"guest": 1.21, "atom_that_it_replaces": 1.75, "nearest_neighbours": [{"element": "O", "count": 3, "mean_charge": -1.59, "in_the_perfect_crystal": -1.73}]}, "−1": {"guest": 0.56, "atom_that_it_replaces": 1.75, "nearest_neighbours": [{"element": "O", "count": 3, "mean_charge": -1.62, "in_the_perfect_crystal": -1.73}]}}}, "second_code": {"method": "Our DFT code repeated the stable states in r²SCAN as single points on VASP's structures and spins, with its own PAW files and its own energies of the elements. It then searched each for a lower electronic state, with the spin free and the atoms held. The structures, the band edges, any change in a larger supercell and any hydrogen-like estimate are taken from the first calculation, so those aren't checked.", "levels_above_valence_band": {"(+3/+1)": {"VASP_eV": 4.45, "dft_eV": 4.48, "difference_as_percent_of_the_gap": 0.4}, "(+1/0)": {"VASP_eV": 5.1, "dft_eV": 5.18, "difference_as_percent_of_the_gap": 1.2}, "(0/−1)": {"VASP_eV": 5.69, "dft_eV": 5.66, "difference_as_percent_of_the_gap": -0.4}}, "formation_energy_from_the_elements_in_mid_gap": {"VASP_eV": 4.75, "dft_eV": 4.56, "difference_as_percent": -3.9}, "search_by_charge": {"+3": "It found no state more than 0.05 eV lower.", "+1": "It found no state more than 0.05 eV lower.", "0": "It found no state more than 0.05 eV lower.", "−1": "It found no state more than 0.05 eV lower."}}, "g0w0": {"method": "Our DFT code ran G₀W₀ from r²SCAN, without spin–orbit coupling, on the host's own cell, with a k-mesh of 3×3×3, and on the defect's closed shells, with the supercell's 84 sites and one k-point. A closed shell's quasiparticle gives the level with the atoms held, and our own code corrects that for the cell's size, taking its charge as a point. VASP's energy of the relaxation that follows is added where an electron leaves, and subtracted where one arrives. A level that takes several electrons at once is the mean of its steps. These levels weren't converged in the cell's size or checked against measurements, and a d or f level can depend strongly on the functional from which G₀W₀ starts.", "host's_gap_eV": 8.76, "levels": {"(+3/+1)": {"r²SCAN's_level_as_percent_of_HSE06's_gap": 62, "G₀W₀'s_level_above_its_valence_band_eV": 5.22, "as_percent_of_its_gap": 60, "steps": [{"from_charge": 3, "to_charge": 2, "G₀W₀'s_level_with_the_atoms_held_eV": 7.84, "r²SCAN's_relaxation_energy_eV": 1.62, "change_in_a_larger_supercell_eV": -0.05}, {"from_charge": 1, "to_charge": 2, "G₀W₀'s_level_with_the_atoms_held_eV": 1.92, "r²SCAN's_relaxation_energy_eV": 2.3, "change_in_a_larger_supercell_eV": 0.04}]}, "(0/−1)": {"r²SCAN's_level_as_percent_of_HSE06's_gap": 79, "G₀W₀'s_level_above_its_valence_band_eV": 6.36, "as_percent_of_its_gap": 73, "steps": [{"from_charge": -1, "to_charge": 0, "G₀W₀'s_level_with_the_atoms_held_eV": 5.23, "r²SCAN's_relaxation_energy_eV": 1.18, "change_in_a_larger_supercell_eV": -0.05}]}}}}, "HSE06": {"method": {"name": "HSE06 supercell at one k-point, with the atoms relaxed from where r²SCAN left them after a search in PBEsol, and corrected for its size, with r²SCAN's changes of energy in a larger supercell of 182 atoms", "program": "Our DFT code, after the semilocal runs in VASP 6.6.1, with our own scripts for the search, the relaxations and the size correction", "known_error": "As it's run here, against 18 measured levels of s and p elements on a site (13 in Si or Ge), this method was 0.08 eV off on average, or 9% of the gap (36% at worst), and mostly too high, where guessing mid-gap is 32% off. That passed our mark. The tests of the method as it's run here weren't blind: the calculation, and our rules for which values count, were refined after results on those cases had been seen, though nothing was fitted to them."}, "values": {"host_band_gap_eV": 7.18, "stable_charges": [3, 1, 0, -1], "transition_levels": [{"charges": "+3/+1", "above_valence_band_eV": 4.43, "below_conduction_band_eV": 2.75}, {"charges": "+1/0", "above_valence_band_eV": 5.28, "below_conduction_band_eV": 1.9}, {"charges": "0/-1", "above_valence_band_eV": 5.48, "below_conduction_band_eV": 1.71}], "capture_of_a_carrier": {"charge_before": 0, "captures": "hole", "zero_phonon_line_eV": 5.28, "relaxation_energy_eV": 2.58, "mean_phonon_energy_meV": 49, "huang_rhys_factor": 52.7, "classical_barrier_to_nonradiative_capture_eV": 0.71, "emission_peak_if_radiative_eV": 2.7, "emission_width_at_300_K_eV": 0.97}}}, "DD-RSH-CAM": {"method": {"name": "DD-RSH-CAM supercell at one k-point, with the atoms relaxed from where r²SCAN left them after a search in PBEsol, and corrected for its size, with r²SCAN's changes of energy in a larger supercell of 182 atoms", "program": "Our DFT code, after the semilocal runs in VASP 6.6.1, with our own scripts for the search, the relaxations and the size correction", "known_error": "As it's run here, against 16 measured levels of s and p elements on a site (13 in Si or Ge), this method was 0.10 eV off on average, or 10% of the gap (42% at worst), and mostly too high, where guessing mid-gap is 31% off. That passed our mark. It gave no value for 2 more. The tests of the method as it's run here weren't blind: the calculation, and our rules for which values count, were refined after results on those cases had been seen, though nothing was fitted to them."}, "values": {"host_band_gap_eV": 9.23, "stable_charges": [3, 1, -1], "further_charges_may_be_stable": true, "transition_levels": [{"charges": "+3/+1", "above_valence_band_eV": 6.05, "below_conduction_band_eV": 3.19}, {"charges": "+1/-1", "above_valence_band_eV": 6.86, "below_conduction_band_eV": 2.38}]}}}, "formation_energy_from_the_elements_in_mid_gap": {"about": "The guest comes from its element at 0 K, and any atom that it replaces returns to its own, so no compound limits their chemical potentials. The Fermi level is in the middle of HSE06's gap, and each method has its own lowest charge there. The elements have r²SCAN's structures and magnetic orders in each method, but for weak moments and moves worth under 0.05 eV, and any change that r²SCAN found in a larger supercell is added in each. Unless it's noted otherwise, the r²SCAN and rev-vdW-DF2 values are VASP's, shifted by our DFT code's difference from it on single points in r²SCAN. The HSE06 value comes from the same code and supercells as its levels, with no dispersion forces. The rev-vdW-DF2 value comes from single points in VASP on r²SCAN's structures and spins, at each charge within 0.5 eV of the lowest in r²SCAN. HSE06's and rev-vdW-DF2's formation energies haven't been checked against measurements.", "r²SCAN": {"program": "VASP, shifted towards our DFT code", "charge": 3, "energy_eV": 4.56}, "HSE06": {"program": "our DFT code", "charge": 3, "energy_eV": 4.43, "by_charge_with_fermi_level_at_valence_band_top_eV": {"+3": -6.35, "+1": 2.51, "0": 7.79, "−1": 13.27}}, "rev-vdW-DF2": {"program": "VASP, shifted towards our DFT code", "charge": 3, "energy_eV": 4.68}, "agreement": {"on_the_sign": "they agree", "spread_eV": 0.25, "spread_as_percent_of_the_mean_size": 5}}, "explaining_quantities": {"about": "These are for the first supercell, and the charges that came out stable, except those whose energy is only an estimate. Each functional relaxes from the last one's structure, and stops once it's predicted to gain under 8 meV more (16 in r²SCAN, after its first step), so distances may be a few hundredths of an Å off its own minimum, or still the last one's. One k-point can split bonds that should be equal, by as much as 6% for a soft centre in a narrow gap, and so a splitting of that size doesn't show a real distortion. A guest's move off its site may be false too. Orbitals are Kohn–Sham ones at the supercell's one k-point, which misses the band edges, and count from that functional's own valence-band top with no correction for the cell's charge, so they aren't transition levels. The nearest atoms needn't all be bonded.", "host_band_edges_on_r²SCAN's_structure_with_the_mean_potentials_aligned": {"r²SCAN": {"valence_band_top_eV": 0.0, "conduction_band_bottom_eV": 6.2}, "HSE06": {"valence_band_top_eV": -0.86, "conduction_band_bottom_eV": 6.32}}, "host_static_permittivity_in_r²SCAN_principal_values": [8.0, 8.0, 8.0], "r²SCAN": {"moments_and_shares": "within VASP's atomic spheres", "nearest_atoms_of_the_replaced_atom_Å": {"O": [1.94, 1.94, 1.94, 1.94]}, "by_charge": {"+3": {"nearest_atoms_Å": {"O": [1.56, 1.56, 1.56, 1.56]}, "guest_off_its_site_Å": 0.01, "largest_move_of_a_host_atom_Å": 0.39, "the_cell's_moment_μB": 0, "highest_filled_orbital": {"eV": -0.07, "percent_on_the_guest": 0}, "lowest_empty_orbital": {"eV": 6.57, "percent_on_the_guest": 5}}, "+1": {"nearest_atoms_Å": {"O": [1.64, 1.65, 1.65], "Mg": [2.45]}, "guest_off_its_site_Å": 1.01, "largest_move_of_a_host_atom_Å": 0.29, "the_cell's_moment_μB": 0, "highest_filled_orbital": {"eV": 2.14, "percent_on_the_guest": 38}, "lowest_empty_orbital": {"eV": 6.83, "percent_on_the_guest": 9}}, "0": {"nearest_atoms_Å": {"O": [1.89, 1.9, 1.9, 2.69]}, "guest_off_its_site_Å": 0.69, "largest_move_of_a_host_atom_Å": 0.08, "the_cell's_moment_μB": 1, "moment_on_the_guest_μB": 0.38, "highest_filled_orbital": {"eV": 3.16, "percent_on_the_guest": 51}, "lowest_empty_orbital": {"eV": 5.16, "percent_on_the_guest": 56}}, "-1": {"nearest_atoms_Å": {"O": [1.97, 1.97, 1.98], "Mg": [2.68]}, "guest_off_its_site_Å": 0.6, "largest_move_of_a_host_atom_Å": 0.22, "the_cell's_moment_μB": 0, "highest_filled_orbital": {"eV": 4.5, "percent_on_the_guest": 59}, "lowest_empty_orbital": {"eV": 6.97, "percent_on_the_guest": 26}}}}, "HSE06": {"moments_and_shares": "Hirshfeld's and Voronoi's, in our DFT code", "nearest_atoms_of_the_replaced_atom_Å": {"O": [1.94, 1.94, 1.94, 1.94]}, "by_charge": {"+3": {"nearest_atoms_Å": {"O": [1.56, 1.56, 1.56, 1.56]}, "guest_off_its_site_Å": 0.01, "largest_move_of_a_host_atom_Å": 0.39, "the_cell's_moment_μB": 0, "highest_filled_orbital": {"eV": -0.08, "percent_on_the_guest": 0}, "lowest_empty_orbital": {"eV": 7.6, "percent_on_the_guest": 3}}, "+1": {"nearest_atoms_Å": {"O": [1.64, 1.64, 1.64], "Mg": [2.46]}, "guest_off_its_site_Å": 1.02, "largest_move_of_a_host_atom_Å": 0.3, "the_cell's_moment_μB": 0, "highest_filled_orbital": {"eV": 2.44, "percent_on_the_guest": 41}, "lowest_empty_orbital": {"eV": 7.87, "percent_on_the_guest": 4}}, "0": {"nearest_atoms_Å": {"O": [1.87, 1.88, 1.88, 2.68]}, "guest_off_its_site_Å": 0.68, "largest_move_of_a_host_atom_Å": 0.08, "the_cell's_moment_μB": 1, "moment_on_the_guest_μB": 0.59, "highest_filled_orbital": {"eV": 3.43, "percent_on_the_guest": 53}, "lowest_empty_orbital": {"eV": 6.17, "percent_on_the_guest": 55}}, "-1": {"nearest_atoms_Å": {"O": [1.96, 1.96, 1.96], "Mg": [2.69]}, "guest_off_its_site_Å": 0.59, "largest_move_of_a_host_atom_Å": 0.22, "the_cell's_moment_μB": 0, "highest_filled_orbital": {"eV": 4.72, "percent_on_the_guest": 58}, "lowest_empty_orbital": {"eV": 8.04, "percent_on_the_guest": 10}}}}, "DD-RSH-CAM": {"moments_and_shares": "Hirshfeld's and Voronoi's, in our DFT code", "nearest_atoms_of_the_replaced_atom_Å": {"O": [1.95, 1.95, 1.95, 1.95]}, "by_charge": {"+3": {"nearest_atoms_Å": {"O": [1.55, 1.55, 1.55, 1.55]}, "guest_off_its_site_Å": 0.01, "largest_move_of_a_host_atom_Å": 0.41, "the_cell's_moment_μB": 0, "highest_filled_orbital": {"eV": -0.1, "percent_on_the_guest": 0}, "lowest_empty_orbital": {"eV": 9.76, "percent_on_the_guest": 2}}, "+1": {"nearest_atoms_Å": {"O": [1.62, 1.62, 1.62], "Mg": [2.44]}, "guest_off_its_site_Å": 1.03, "largest_move_of_a_host_atom_Å": 0.32, "the_cell's_moment_μB": 0, "highest_filled_orbital": {"eV": 2.96, "percent_on_the_guest": 42}, "lowest_empty_orbital": {"eV": 10.02, "percent_on_the_guest": 2}}, "-1": {"nearest_atoms_Å": {"O": [1.96, 1.96, 1.96], "Mg": [2.68]}, "guest_off_its_site_Å": 0.61, "largest_move_of_a_host_atom_Å": 0.23, "the_cell's_moment_μB": 0, "highest_filled_orbital": {"eV": 5.11, "percent_on_the_guest": 60}, "lowest_empty_orbital": {"eV": 10.18, "percent_on_the_guest": 7}}}}}, "structure": {"host": {"relaxed_in": "r²SCAN", "relaxed_by": "our DFT code", "origin_choice": 2, "cell": {"a": 8.085}, "sites": [["Mg", "8a", 0.125, 0.125, 0.125], ["Al", "16d", 0.5, 0.5, 0.5], ["O", "32e", 0.2636, 0.2636, 0.2636]], "starting_structure": "a measured one from the Crystallography Open Database"}, "defect_in_r²SCAN": {"supercell_vectors_Å": [[-8.085, -4.042, 4.042], [-4.042, 4.042, 8.085], [-4.042, 8.085, -4.042]], "the_16_nearest_atoms_from_the_guest_by_charge_Å": {"+3": [["O", -0.91, 0.89, -0.9], ["O", 0.9, -0.92, -0.89], ["O", -0.89, -0.91, 0.91], ["O", 0.9, 0.9, 0.9], ["O", 0.89, 0.88, -3.14], ["O", 3.15, -0.87, 0.88], ["O", -3.14, 0.88, 0.9], ["O", 0.87, -0.87, 3.15], ["O", -0.89, -0.91, -3.14], ["O", -3.15, -0.91, -0.89], ["O", 0.89, 3.16, -0.9], ["O", -0.9, 3.16, 0.89], ["Al", -0.98, 0.97, -3.12], ["Al", -3.12, 0.97, -0.98], ["Al", 3.12, -0.98, -0.99], ["Al", 3.12, 1.0, 0.97]], "+1": [["O", -0.36, 1.56, -0.36], ["O", 1.57, -0.37, -0.36], ["O", -0.36, -0.37, 1.57], ["Mg", -1.41, -1.43, -1.41], ["O", -0.29, -2.66, -0.29], ["O", -2.67, -0.33, -0.32], ["O", -0.32, -0.33, -2.67], ["O", 1.73, 1.76, 1.73], ["Al", -0.42, 1.56, -2.55], ["Al", -2.55, 1.56, -0.42], ["Al", -0.41, -2.55, 1.59], ["Al", 1.59, -2.55, -0.41], ["Al", 1.57, -0.43, -2.58], ["Al", -2.58, -0.43, 1.57], ["O", -2.59, 1.46, 1.46], ["O", 1.46, 1.46, -2.59]], "0": [["O", 0.73, 1.58, 0.73], ["O", -1.58, -0.74, 0.74], ["O", 0.74, -0.74, -1.58], ["O", -1.55, 1.55, -1.55], ["Mg", 1.57, -1.58, 1.57], ["O", 0.49, -0.49, 2.79], ["O", 2.79, -0.49, 0.49], ["O", 0.49, -2.79, 0.49], ["Al", 2.68, 1.42, 0.62], ["Al", 0.62, 1.42, 2.68], ["Al", -1.42, -0.62, 2.69], ["Al", 2.69, -0.62, -1.42], ["Al", -1.42, -2.69, 0.62], ["Al", 0.62, -2.69, -1.42], ["O", -1.29, 1.29, 2.75], ["O", 2.75, 1.29, -1.29]], "-1": [["O", 0.87, -0.84, -1.55], ["O", -1.55, -0.84, 0.87], ["O", 0.84, 1.58, 0.84], ["Mg", 1.55, -1.54, 1.55], ["O", -1.58, 1.61, -1.58], ["O", 0.54, -2.86, 0.54], ["O", 0.55, -0.54, 2.89], ["O", 2.89, -0.54, 0.55], ["Al", -1.36, -2.72, 0.69], ["Al", 0.69, -2.72, -1.37], ["Al", 2.73, 1.38, 0.68], ["Al", 0.68, 1.38, 2.73], ["Al", 2.74, -0.68, -1.36], ["Al", -1.36, -0.67, 2.75], ["O", -1.24, -2.78, -1.24], ["O", -1.23, 1.25, 2.8]]}}}, "notes": {"on all the methods": ["Charges from +3 to −1 were calculated, in a supercell of 84 atoms whose images lie 9.9 Å apart. There, at one mean-value k-point, away from Γ, VASP relaxed 51 defect structures with PBEsol, and then, with r²SCAN, the best at each charge that the defect held. A relaxation stops, often at its first step in the second functional, once it is predicted to gain under 4 meV more in the first or 8 meV in the second (16 after its first step), and that gain is counted. One that runs out of steps may have up to 50 meV left. The size correction (after Kumagai and Oba) uses a static permittivity of 8.0. Of the structures in PBEsol, 24 began from random distortions, at charges of +3, +1, 0 and −1. Where PBEsol left other forms near the best there, the lowest few were relaxed in r²SCAN too. Last, nine in PBEsol began from the best structure of a nearby charge. That stage found no clearly lower state that is counted.", "Only the nearest neighbours are listed, so longer bonds may be left out.", "Every value leaves out spin–orbit coupling, which in r²SCAN hardly changes the host's gap.", "The host was relaxed with its symmetry kept. On a coarser k-mesh that both codes took, VASP's gap with the supercell's PAW files differs from our DFT code's in HSE06 by −0.018 eV (−0.3%), and in DD-RSH-CAM by −0.079 eV (−0.9%). The conduction-band bottom is set by our DFT code's gap, so depths below it from VASP's cells would change by as much against VASP's own.", "DD-RSH-CAM's share of exact exchange comes from the electronic permittivity in r²SCAN, and wasn't made self-consistent. Fitted to the screening in the random-phase approximation on r²SCAN's bands, its inverse range is 1.50 Å⁻¹.", "The search can still miss a lower structure. In 91 settled defects of a random sample, twelve further random starting structures at each charge that they held lowered the least energy at some Fermi level by over 0.1 eV in 11, in r²SCAN's first supercell. The median of those falls was 0.4 eV (17% of the gap), and the largest 1.9 eV. Counting unstable charges too, 27 of 424 states fell by over 0.1 eV. This record's values include no such further random structures.", "To scale any error here, 0.1 eV is 1.4% of this crystal's gap in HSE06. The tests and other runs of ours that the methods' notes cite mostly used earlier builds of the programs."], "on r²SCAN": ["Aligned by the mean electrostatic potential, HSE06's valence-band top lies 0.86 eV below r²SCAN's, and its conduction-band bottom 0.11 eV above r²SCAN's, whose gap is 6.20 eV with the supercell's settings. Unless it is said below, a deep level stays put while those edges move, so its depth changes by that edge's shift.", "With r²SCAN, VASP also relaxed the states that are stable or nearly so in a larger supercell, of 182 atoms whose images lie 12.8 Å apart, and corrected them likewise. That changed their energies by +0.06 eV at +3, +0.01 eV at +2, +0.05 eV at +1, 0.00 eV at 0 and −0.04 eV at −1. The results include those changes, while the structures and the relaxation that follows a capture are the first cell's. Any other charge takes the change of the nearest one that was repeated. Counting from the valence-band top, the first cell alone gave (+3/+1) at 4.45 eV; (+1/0) at 5.15 eV; (0/−1) at 5.74 eV.", "The level (+3/+1) takes more than one electron at once (negative U), and there the charge +2 lies 0.71 eV higher.", "At a charge of +3, it has 4 O at 1.56 Å, where Mg had 4 O at 1.94 Å. At a charge of +1, it has 3 O at 1.65 Å, where Mg had 4 O at 1.94 Å (of which 1 O is now 3.01 Å away), and lies 1.0 Å off the site. At a charge of 0, with one unpaired electron and 58% of the atoms' spin on one P, it has 3 O at 1.90 Å, where Mg had 4 O at 1.94 Å (of which 1 O is now 2.69 Å away), and lies 0.7 Å off the site. At a charge of −1, it has 3 O at 1.97 Å, where Mg had 4 O at 1.94 Å (of which 1 O is now 2.75 Å away), and lies 0.6 Å off the site.", "At a charge of 0 the defect can capture a hole from the valence-band top, which frees 5.10 eV. Of that relaxation, 0.49 eV is the correction for the cell's size, mostly for the ions' polarisation beyond it. The motion and its forces are only those within the cell. By the forces that set off that motion, the phonons' mean energy is 51 meV, and so the Huang–Rhys factor is 45. That makes the band 0.80 eV wide at half its height in the cold, and 0.92 eV at 300 K. The two states' parabolas cross 0.88 eV up, which is the classical barrier to capture without light. Any error in HSE06's gap passes into these energies. The two charges' structures weren't found in matching places and orientations, and copies that are alike in the crystal can differ in energy in this supercell at its one k-point. So the final state was relaxed again from its copy nearest the initial structure, and ended 0.08 eV higher. The forces lead towards that copy, so the relaxation and distance above are to it. Stiff modes rule the phonons' mean energy, so the Huang–Rhys factor is a lower bound. The hole is taken from its band's edge, though by this method it first traps itself in this crystal, by 0.67 eV, which would lower the zero-phonon line by as much. In our tests of an earlier version of this method in GaN, emission peaks were 0.15 to 0.9 eV too low, or 4 to 26% of its gap.", "O₂ is taken as no richer than at 1000 K and 1 bar, and all else is at 0 K. With the Fermi level less than 2.93 eV above the valence-band top its energy is below zero, so it would form until it had pushed the Fermi level back.", "The size correction reaches 2.3 eV in the first supercell, so the energy at a charge of +3 is less sure. HSE06 often makes so wide a gap too narrow, by a few tenths of an eV or, in the widest, by over 2 eV, so levels may lie further from one edge or both than is given, and one just inside the true gap may be missed. The edges' error also passes into the formation energies of charged states, and of those with a shallow or localised carrier.", "The chemical potentials rest on energies at 0 K in r²SCAN, by our DFT code, of the elements, the host and any competing phases, each relaxed within its symmetry and searched for lower magnetic states in small cells. Those phases were picked from lists of known and predicted crystals by earlier calculations and learned potentials' estimates, so one may have been missed. Unmeasured cells that seem to be only the host with a little of the guest weren't counted."], "on HSE06": ["Our DFT code then relaxed the perfect cell and five of the defect's structures in HSE06, on the same lattice. The perfect cell's atoms hardly moved. The valence-band top and the gap of 7.18 eV are HSE06's by our DFT code for the crystal's own cell, whose atoms were relaxed likewise, but on a k-mesh and with its symmetry kept. That hardly changed the gap.", "At each structure's end our DFT code searched for a lower electronic state, with the net spin free. The atoms were held in that search, so it can miss a state that is lower only once they have moved. For the states that count it found none more than 0.03 eV lower.", "With r²SCAN, VASP also relaxed the states that are stable or nearly so in a larger supercell, of 182 atoms whose images lie 12.8 Å apart, and corrected them likewise. That changed their energies by +0.06 eV at +3, +0.01 eV at +2, +0.05 eV at +1, 0.00 eV at 0 and −0.04 eV at −1. HSE06 wasn't run in that cell, and its energies at those charges are given the same changes. Any other charge takes the change of the nearest one that was repeated.", "As the Fermi level rises through the gap, the defect's charge goes from +3 to +1, then 0, then −1. (+3/+1) lies 4.43 eV above the valence-band top and 2.75 eV below the conduction-band bottom. It takes more than one electron at once (negative U), and there the charge +2 lies 0.90 eV higher. (+1/0) lies 5.28 eV above the valence-band top and 1.90 eV below the conduction-band bottom. (0/−1) lies 5.48 eV above the valence-band top and 1.71 eV below the conduction-band bottom.", "Counting from the valence-band top, the study from r²SCAN's energies, in the same gap, has (+3/+1) at 4.45 eV; (+1/0) at 5.10 eV; (0/−1) at 5.69 eV.", "At a charge of +3, it has 4 O at 1.56 Å, where Mg had 4 O at 1.94 Å. At a charge of +1, it has 3 O at 1.64 Å, where Mg had 4 O at 1.94 Å (of which 1 O is now 3.02 Å away), and lies 1.0 Å off the site. At a charge of 0, with one unpaired electron and 59% of the atoms' spin on one P, it has 3 O at 1.88 Å, where Mg had 4 O at 1.94 Å (of which 1 O is now 2.68 Å away), and lies 0.7 Å off the site. At a charge of −1, it has 3 O at 1.96 Å, where Mg had 4 O at 1.94 Å (of which 1 O is now 2.72 Å away), and lies 0.6 Å off the site.", "The defect's own relaxation in HSE06 gained 0.01 eV at +3, 0.02 eV at +2, 0.01 eV at +1, 0.02 eV at 0 and 0.01 eV at −1.", "At a charge of 0 the defect can capture a hole from the valence-band top, which frees 5.28 eV. The atoms then move, by 3.5 amu^½ Å in mass-weighted distance, and give 2.58 eV to phonons, so the emission peaks at 2.70 eV. Of that relaxation, 0.50 eV is the correction for the cell's size, mostly for the ions' polarisation beyond it. The motion and its forces are only those within the cell. By the forces that set off that motion, the phonons' mean energy is 49 meV, and so the Huang–Rhys factor is 53. That makes the band 0.84 eV wide at half its height in the cold, and 0.97 eV at 300 K. The two states' parabolas cross 0.71 eV up, which is the classical barrier to capture without light. Any error in HSE06's gap passes into these energies. The two charges' structures weren't found in matching places and orientations, and copies that are alike in the crystal can differ in energy in this supercell at its one k-point. So the final state was relaxed again from its copy nearest the initial structure, and ended 0.08 eV higher. The forces lead towards that copy, so the relaxation and distance above are to it. Stiff modes rule the phonons' mean energy, so the Huang–Rhys factor is a lower bound. This hybrid's light, as it's calculated here, wasn't checked against measurement.", "The charge 0 is stable by only 0.10 eV, which is within this method's error, so it may not be stable at all. HSE06 often makes so wide a gap too narrow, by a few tenths of an eV or, in the widest, by over 2 eV, so levels may lie further from one edge or both than is given, and one just inside the true gap may be missed."], "on DD-RSH-CAM": ["Our DFT code then relaxed the perfect cell and five of the defect's structures in DD-RSH-CAM, on the same lattice. The perfect cell's atoms moved by up to 0.01 Å, which gained 0.05 eV, and the defect's structures were given the same moves beforehand. The valence-band top and the gap of 9.24 eV are DD-RSH-CAM's by our DFT code for the crystal's own cell, whose atoms were relaxed likewise, but on a k-mesh and with its symmetry kept. That narrowed the gap by 0.02 eV. DD-RSH-CAM's share of exact exchange falls from 100% at short range to 34% at long range, which is the inverse of the crystal's electronic permittivity, and is half way between at 0.3 Å.", "At each structure's end our DFT code searched for a lower electronic state, with the net spin free. The atoms were held in that search, so it can miss a state that is lower only once they have moved. For the states that count it found none more than 0.03 eV lower.", "With r²SCAN, VASP also relaxed the states that are stable or nearly so in a larger supercell, of 182 atoms whose images lie 12.8 Å apart, and corrected them likewise. That changed their energies by +0.06 eV at +3, +0.01 eV at +2, +0.05 eV at +1, 0.00 eV at 0 and −0.04 eV at −1. DD-RSH-CAM wasn't run in that cell, and its energies at those charges are given the same changes. Any other charge takes the change of the nearest one that was repeated.", "As the Fermi level rises through the gap, the defect's charge goes from +3 to +1, then −1. (+3/+1) lies 6.05 eV above the valence-band top and 3.19 eV below the conduction-band bottom. It takes more than one electron at once (negative U), and there the charge +2 lies 1.09 eV higher. (+1/−1) lies 6.86 eV above the valence-band top and 2.38 eV below the conduction-band bottom. It takes more than one electron at once, but there the charge 0 lies 0.07 eV higher, so near that a negative U isn't shown.", "Counting from the valence-band top, the study from r²SCAN's energies, in HSE06's gap of 7.2 eV, has (+3/+1) at 4.45 eV; (+1/0) at 5.10 eV; (0/−1) at 5.69 eV. That puts (+3/+1) 2.73 eV, (+1/0) 2.08 eV and (0/−1) 1.49 eV below HSE06's conduction-band bottom.", "At a charge of +3, it has 4 O at 1.55 Å, where Mg had 4 O at 1.95 Å. At a charge of +1, it has 3 O at 1.62 Å, where Mg had 4 O at 1.95 Å (of which 1 O is now 3.07 Å away), and lies 1.0 Å off the site. At a charge of −1, it has 3 O at 1.96 Å, where Mg had 4 O at 1.95 Å (of which 1 O is now 2.78 Å away), and lies 0.6 Å off the site.", "The defect's own relaxation in DD-RSH-CAM gained 0.07 eV at +3, 0.09 eV at +2, 0.07 eV at +1, 0.06 eV at 0 and 0.02 eV at −1.", "The following capture's numbers are only for information, and aren't settled, since one of its two states isn't counted as stable. At a charge of −1 the defect can capture a hole from the valence-band top, which frees 6.79 eV. The atoms then move, by 1.5 amu^½ Å in mass-weighted distance, and give 1.25 eV to phonons, so the emission peaks at 5.55 eV. Of that relaxation, 0.47 eV is the correction for the cell's size, mostly for the ions' polarisation beyond it. The motion and its forces are only those within the cell. By the forces that set off that motion, the phonons' mean energy is 81 meV, and so the Huang–Rhys factor is 15. That makes the band 0.75 eV wide at half its height in the cold, and 0.78 eV at 300 K. The two states' parabolas cross 6.2 eV up, which is the classical barrier to capture without light. Any error in DD-RSH-CAM's gap passes into these energies. This capture is at the level (0/−1), 6.79 eV above the valence-band top and 2.44 eV below the conduction-band bottom. That isn't among the levels above, since the state at a charge of 0 misses being stable by 0.07 eV where it comes nearest. In that state, with one unpaired electron and 61% of the atoms' spin on one P, it has 3 O at 1.87 Å, where Mg had 4 O at 1.95 Å (of which 1 O is now 2.74 Å away), and lies 0.7 Å off the site.", "In our tests on oxides of Zn, Cd or main-group metals, DD-RSH-CAM's gap was usually wider than the measured one, in nine of them by 0.7 eV on average. So this gap may be too wide, and levels may lie nearer one edge or both than is given."]}, "run_times": ["HSE06 single point, with a search for lower states, in our DFT code, 2 runs (84 atoms): 87 to 163 s each on 8 vCPUs (AMD EPYC).", "HSE06 relaxation, with a search for lower states, in our DFT code, 7 runs (84 atoms): 75 to 507 s each on 8 vCPUs (AMD EPYC).", "HSE06 band edges of the host in our DFT code (14 atoms): 12 s on 16 vCPUs (AMD EPYC).", "HSE06 relaxation of the host's own cell in our DFT code (14 atoms): 20 s on 8 vCPUs (AMD EPYC).", "HSE06 band edges of the host in our DFT code (14 atoms): 80 s on 8 vCPUs (Intel Xeon).", "DD-RSH-CAM single point, with a search for lower states, in our DFT code, 2 runs (84 atoms): 335 to 366 s each on 8 vCPUs (AMD EPYC).", "DD-RSH-CAM relaxation, with a search for lower states, in our DFT code, 6 runs (84 atoms): 305 to 1,116 s each on 8 vCPUs (AMD EPYC, Intel Xeon).", "DD-RSH-CAM band edges of the host in our DFT code (14 atoms): 18 s on 16 vCPUs (AMD EPYC).", "DD-RSH-CAM relaxation of the host's own cell in our DFT code (14 atoms): 108 s on 8 vCPUs (Intel Xeon).", "DD-RSH-CAM band edges of the host in our DFT code (14 atoms): 52 s on 8 vCPUs (AMD EPYC).", "HSE06 single point of a reference in our DFT code, 2 runs (2 to 4 atoms): 20 to 24 s each on 8 vCPUs (AMD EPYC).", "r²SCAN single point, with a search for lower states, in our DFT code, 5 runs (84 atoms): 32 to 52 s each on 8 vCPUs (AMD EPYC).", "r²SCAN single point of a reference in our DFT code, 2 runs (2 to 4 atoms): 3 to 4 s each on 8 vCPUs (AMD EPYC).", "G₀W₀ of the host in our DFT code (14 atoms): 7 s on 16 vCPUs (AMD EPYC).", "G₀W₀ of a doped supercell in our DFT code, 3 runs (84 atoms): 36 to 143 s each on 16 vCPUs (AMD EPYC, Intel Xeon)."]}